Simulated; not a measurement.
{"formula": "Zr5Co2Rh", "space_group": "I4/mcm", "property": "plasma frequency and Fermi velocity", "method": {"name": "r²SCAN", "program": "The DFT code and BoltzTraP2 26.3.1", "known_error": "In our tests on 28 metals, its plasma frequencies missed the measured ones by 13% in the median and were mostly too high, most of all in the magnets Fe and FeSn, at 1.7 and 2.6 times the measured."}, "notes": ["BoltzTraP2 interpolated the bands from 3520 irreducible k-points. The sums over the Fermi surface are at 300 K, without spin–orbit coupling. The plasma frequency is Drude's, unscreened. All electrons are taken to have one mean free path λ, which isn't calculated. Correlations that make electrons heavier are left out.", "The remaining notes are on the crystal's structure and ground state.", "r²SCAN puts the magnetic metals Cr, Fe and Co too low in energy beside many of their compounds, so one that has been made can seem unstable, most of all where that element is among its competing phases."], "structure": {"cell": {"a": 6.628, "c": 13.371}, "sites": [["Zr", "4c", 0, 0, 0], ["Zr", "16l", 0.1676, 0.6676, 0.1448], ["Co", "8h", 0.3694, 0.8694, 0], ["Rh", "4a", 0, 0, 0.25]], "relaxed_in": "r²SCAN", "starting_structure": "a calculated one from the Alexandria database"}, "values": {"plasma_frequency_eV": 2.36, "rms_fermi_velocity_1e5_m_per_s": 2.03, "resistivity_times_mean_free_path_1e-16_ohm_m2": 19.4, "lowest_plasma_frequency_eV": 2.35, "highest_plasma_frequency_eV": 2.38, "resistivity_times_mean_free_path_along_best_axis_1e-16_ohm_m2": 18.8, "resistivity_times_mean_free_path_along_worst_axis_1e-16_ohm_m2": 19.7}, "ground_state": {"method": "r²SCAN", "program": "dft", "energy_above_hull_meV_per_atom": 73, "magnetic_order": "none"}, "notes_on_the_results": {"notes": ["The plasma frequency is 2.35 eV in the ab plane and 2.38 along c, with a root mean square of 2.36. On their own k-mesh, these sums have 0.95 states per eV and atom at the Fermi level.", "The resistivity times λ is 19.7 × 10⁻¹⁶ Ω m² in the ab plane and 18.8 along c, with a harmonic mean of 19.4."]}, "run_times": {"this_property": ["r²SCAN single point with band energies, 16 runs (16 atoms, 147 k-points): from 7 s (bands at 30 k-points) to 81 s (bands at 704 k-points) on 16 vCPUs, summing to 11 min.", "BoltzTraP2, band interpolation and Boltzmann transport, 5 runs (16 atoms): from 5 s (12 bands, 30 irreducible k-points) to 21 s (13 bands, 1,221 irreducible k-points) on 4 vCPUs (AMD EPYC), summing to 45 s.", "BoltzTraP2, band interpolation and Boltzmann transport (16 atoms, 13 bands, 3,520 irreducible k-points): 65 s on 32 vCPUs (Intel Xeon).", "Together these used 3.6 vCPU-hours."]}}